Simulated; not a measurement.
{"formula": "La2Rh5Zn2In", "space_group": "P4/mbm", "property": "electric field gradients and quadrupole couplings", "method": {"name": "r²SCAN", "program": "dft", "known_error": "In our tests on 74 crystals, 83 quadrupole couplings of various elements lay typically 10% from the measured ones, and within 25% four times in five, though small ones can be far off."}, "notes": ["The gradients are for atoms at rest. Vzz is the tensor's principal value of largest size. A coupling is the size of eQVzz/h, for the isotope's tabulated quadrupole moment Q (Stone, IAEA, INDC(NDS)-0833, 2021). A site's number counts its element's sites in the structure's order.", "Spin–orbit coupling is left out, which can move the gradients at and beside In. In our tests it moved some heavy elements' by next to nothing, and Bi's in Bi₂Se₃ by over half."], "caution": "Some of these results are doubtful; see the notes after them.", "values": {"sites": {"La": {"Vzz_1e21_V_per_m2": 10.9, "asymmetry": 0.22, "isotope": "139La", "quadrupole_coupling_size_MHz": 54.3, "highest_NQR_line_MHz": 11.6}, "Rh1": {"Vzz_1e21_V_per_m2": -12.1, "asymmetry": 0.3}, "Rh2": {"Vzz_1e21_V_per_m2": -6.75, "asymmetry": 0.4}, "Zn": {"Vzz_1e21_V_per_m2": -6.35, "asymmetry": 0.48, "isotope": "67Zn", "quadrupole_coupling_size_MHz": 18.7, "highest_NQR_line_MHz": 5.4}, "In": {"Vzz_1e21_V_per_m2": -1.12, "asymmetry": 0.0, "Vzz_axis": "along c", "isotope": "115In", "quadrupole_coupling_size_MHz": 20.9, "highest_NQR_line_MHz": 3.48}}}, "structure": {"cell": {"a": 9.818, "c": 3.695}, "sites": [["La", "4g", 0.1767, 0.6767, 0], ["Rh", "2c", 0, 0.5, 0.5], ["Rh", "8j", 0.0672, 0.2092, 0.5], ["Zn", "4g", 0.379, 0.879, 0], ["In", "2a", 0, 0, 0]], "relaxed_in": "r²SCAN", "starting_structure": "a calculated one from the Alexandria database"}, "ground_state": {"method": "r²SCAN", "program": "dft", "energy_above_hull_meV_per_atom": 52, "magnetic_order": "none"}, "notes_on_the_results": {"notes": ["By Löwdin's projections, In's p orbital along the axis of Vzz holds 0.74 electrons, and the two across it 0.75 each on average. These counts move charge from anions to cations, so they compare only between sites with like neighbours, and to about 0.03 electron. In our tests an imbalance of under 0.2 electron followed the gradient poorly.", "At La, Rh1, Rh2 and Zn, a coarser mesh of k-points may change the gradient by up to a quarter, or by 0.04 × 10²¹ V/m² where it is small."]}, "run_times": {"this_property": ["r²SCAN single point with electric field gradients, 2 runs (20 atoms): 25 s (252 k-points) and 52 s (550 k-points) on 16 vCPUs (Intel Xeon).", "r²SCAN single point (20 atoms, 252 k-points): 39 s on 16 vCPUs (Intel Xeon).", "Together these used 31 vCPU-minutes."]}}